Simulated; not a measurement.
{"formula": "Zr4SiC2", "space_group": "Cmcm", "property": "electric field gradients and quadrupole couplings", "method": {"name": "r²SCAN", "program": "dft", "known_error": "In our tests on 74 crystals, 83 quadrupole couplings of various elements lay typically 10% from the measured ones, and within 25% four times in five, though small ones can be far off."}, "notes": ["The gradients are for atoms at rest. Vzz is the tensor's principal value of largest size. A coupling is the size of eQVzz/h, for the isotope's tabulated quadrupole moment Q (Stone, IAEA, INDC(NDS)-0833, 2021). A site's number counts its element's sites in the structure's order."], "caution": "Some of these results are doubtful; see the notes after them.", "values": {"sites": {"Zr1": {"Vzz_1e21_V_per_m2": 13.8, "asymmetry": 0.15, "Vzz_axis": "at 86° to its shortest bond (to C)", "isotope": "91Zr", "quadrupole_coupling_size_MHz": 58.8, "highest_NQR_line_MHz": 17.6}, "Zr2": {"Vzz_1e21_V_per_m2": 9.01, "asymmetry": 0.83, "Vzz_axis": "along b", "isotope": "91Zr", "quadrupole_coupling_size_MHz": 38.4, "highest_NQR_line_MHz": 10.4}, "Zr3": {"Vzz_1e21_V_per_m2": -3.41, "asymmetry": 0.7, "Vzz_axis": "towards a neighbouring C", "isotope": "91Zr", "quadrupole_coupling_size_MHz": 14.5, "highest_NQR_line_MHz": 4.04}, "Si": {"Vzz_1e21_V_per_m2": 0.69, "asymmetry": 0.82}, "C": {"Vzz_1e21_V_per_m2": -0.58, "asymmetry": 0.26}}}, "structure": {"cell": {"a": 3.446, "b": 11.239, "c": 11.703}, "sites": [["Zr", "4a", 0, 0, 0], ["Zr", "4c", 0, 0.4285, 0.25], ["Zr", "8f", 0, 0.2646, 0.6089], ["Si", "4c", 0, 0.108, 0.25], ["C", "8f", 0, 0.3636, 0.0612]], "relaxed_in": "r²SCAN", "starting_structure": "a calculated one from the Alexandria database"}, "ground_state": {"method": "r²SCAN", "program": "dft", "energy_above_hull_meV_per_atom": 58, "magnetic_order": "none"}, "notes_on_the_results": {"notes": ["At Si and C, a coarser mesh of k-points may change the gradient by up to a quarter, or by 0.04 × 10²¹ V/m² where it is small.", "Where the asymmetry is near 1, Vzz's sign and axis say little."]}, "run_times": {"this_property": ["r²SCAN single point with electric field gradients, 2 runs (14 atoms): 9 s (450 k-points) and 14 s (864 k-points) on 16 vCPUs (AMD EPYC)."]}}